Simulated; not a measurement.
{"formula": "AuAsO4", "space_group": "C2/c", "property": "band gap", "method": {"name": "HSE06, without phonons or spin–orbit coupling, but for the values that name the coupling", "program": "dft", "known_error": "In our one test on a compound with trivalent Cu, Ag or Au, the mixed-valent AgO, HSE06's gap was a few tenths of an eV narrower than the measured one, though it often overstates other metals' gaps between d levels."}, "notes": ["If this gap lies between the filled and the empty d levels of Au, excitations within that shell can absorb light far below it.", "HSE06's band edges were sought on its k-mesh, at points where the ground state's bands lie at or near their edges, and where its own levels pointed to a narrower gap. So a place that symmetry doesn't fix is usually taken from those bands, and is only rough.", "The change that spin–orbit coupling makes to the gap is from HSE06 made self-consistent with it.", "Coordinates of k are in the reciprocal axes of the conventional cell."], "values": {"band_gap_eV": 3.72, "gap_type": "indirect", "valence_top_at": "zone-boundary point k = (1, 0, 0)", "conduction_bottom_at": "near k = (0.86, 0, −0.33)", "least_direct_gap_eV": 3.79, "least_direct_gap_at": "zone-boundary point k = (1, 0, 0)", "band_gap_with_spin_orbit_eV": 3.76, "least_direct_gap_with_spin_orbit_eV": 3.83}, "structure": {"cell": {"a": 8.029, "b": 5.881, "c": 7.849, "beta": 96.34}, "sites": [["Au", "4c", 0.25, 0.25, 0], ["As", "4e", 0, 0.0658, 0.25], ["O", "8f", 0.0212, 0.229, 0.0742], ["O", "8f", 0.1808, 0.086, 0.7826]], "relaxed_in": "r²SCAN", "starting_structure": "a calculated one from the Materials Project"}, "ground_state": {"method": "r²SCAN", "program": "dft", "energy_above_hull_meV_per_atom": 0, "band_gap_eV": 2.37, "band_gap_with_spin_orbit_eV": 2.39, "magnetic_order": "none"}, "notes_on_the_results": {"notes": ["In hindsight, the test on AgO probably shows no error of HSE06's."]}, "run_times": {"this_property": ["HSE06 single point with band energies, 2 runs (12 atoms): 18 s (24 k-points, bands at 1 k-point) and 27 s (48 k-points, bands at 3 k-points) on 16 vCPUs (AMD EPYC).", "HSE06+SOC single point with band energies (12 atoms, 24 k-points, bands at 1 k-point): 83 s on 16 vCPUs (AMD EPYC).", "Together these used 34 vCPU-minutes."]}}